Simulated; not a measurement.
{"formula": "LaMg5", "space_group": "P6/mmm", "property": "optical response and colour of a metal", "method": {"name": "r²SCAN", "program": "dft", "known_error": "In our tests on 21 metals, its reflectance near 633 nm missed the measured one by 4 percentage points in the median, but by 19 to 28 in copper, TiN and AuAl₂, and in an earlier test by 38 in VN."}, "notes": ["The spectrum is that of independent particles, without local fields or spin–orbit coupling. The free electrons' damping isn't calculated, but taken as 0.1 eV. The transitions between bands are smeared by 0.1 eV, and their lifetimes, which would smooth peaks and dips, are left out.", "A reflectance is a flat surface's at normal incidence, and the colour is that of its mirror reflection in daylight. They and ε are means over polarisations. The film is free-standing and has that mean ε, and the sunlight is AM1.5G. The sphere is far smaller than the wavelength, and a value for a range is a mean over photon energy. The dip is the lowest clear local minimum from 390 to 750 nm, and its place is only rough.", "r²SCAN misplaces the f levels of La, so the transitions from or to them are unreliable.", "The lowest plasmon is taken as the first energy at which ε₁ rises through zero with an ε₂ under 2, or under 5 if that zero is sharp. The strongest peak of energy loss can lie far higher. Over 8 eV ε₁ often grazes zero, so the plasmon can be many eV wide, and another zero could have counted. Its energy hasn't been tested against measurement."], "values": {"unscreened_plasma_energy_of_free_electrons_eV": 3.49, "least_unscreened_plasma_energy_over_polarisations_eV": 3.1, "polarisation_of_plasmon_and_onset": "along c", "lowest_plasmon_eV": 10.36, "interband_onset_eV": null, "reflectance_percent": {"450 nm": 59, "550 nm": 67, "633 nm": 70, "650 nm": 71}, "permittivity_at_633_nm": {"ε1": -13, "ε2": 17}, "dip_in_reflectance": {"wavelength_nm": 460, "reflectance_percent": 58}, "interband_ε2": {"0.5 eV": 77, "0.75 eV": 54, "1 eV": 39, "1.25 eV": 37, "1.5 eV": 34, "2 eV": 17, "3 eV": 10, "5 eV": 2.1}, "plasmonic_quality_−ε1/ε2_at_633_nm": 0.79, "colour_CIELAB": {"L*": 85, "a*": 1, "b*": 6, "C*": 6}, "sunlight_absorbed_by_an_opaque_piece_percent": 33, "daylight_through_a_10_nm_film_percent": 27, "width_of_hyperbolic_range_eV": 0.0, "absorption_of_a_small_sphere_in_water_um2_per_um3": {"400 to 700 nm": 18, "700 to 1350 nm": 3.9}, "mean_interband_ε2_from_800_to_2500_nm": 45}, "structure": {"cell": {"a": 6.056, "c": 4.962}, "sites": [["La", "1a", 0, 0, 0], ["Mg", "2c", "1/3", "2/3", 0], ["Mg", "3g", 0.5, 0, 0.5]], "relaxed_in": "r²SCAN", "starting_structure": "a calculated one from the Open Quantum Materials Database"}, "ground_state": {"method": "r²SCAN", "program": "dft", "energy_above_hull_meV_per_atom": 35, "magnetic_order": "none"}, "notes_on_the_results": {"notes": ["The free electrons' plasma energy is 3.49 eV (3.1 across c and 4.2 along c). The plasmon is given for light polarised along c, where the crystal conducts best. With the transitions between bands, the lowest plasmon lies at 10.36 eV, where that polarisation's ε₁ rises through zero and ε₂, with the free electrons' part, is 0.12.", "For light polarised along c, the ε₂ of the transitions between bands is already over 1 at 0.3 eV, the lowest energy that is looked at, so no onset is given. A clear window, in which it stays under 1 just above the plasmon, is looked for only where the plasmon lies under 5 eV.", "At 633 nm, depending on the polarisation, it reflects 69% across c and 71% along c, a contrast of 2 points.", "The absorption of a small sphere of it in water has no strong, clear peak between 0.5 and 5 eV, but rises to 203 μm² per μm³ by 5 eV. The sphere's plasmon needs ε₁ near −3.5 and a small ε₂.", "The remaining notes are on the crystal's structure and ground state.", "The crystal's relaxation began in space group P-62m with 6 atoms in the primitive cell, and ended within 0.03 Å of the higher symmetry of space group P6/mmm."]}, "run_times": {"this_property": ["r²SCAN single point with independent-particle optics (6 atoms, 441 k-points, 87 bands, k·p interpolation between the k-points): 29 s on 4 vCPUs (AMD EPYC)."]}}